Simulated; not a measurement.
{"formula": "K8OI3Br3", "space_group": "R-3m", "property": "refractive index and optical absorption", "method": {"name": "r²SCAN+rVV10 by independent particles, moved to HSE06's gap, without excitons, local fields, phonons or spin–orbit coupling", "program": "dft", "known_error": "In our tests on 54 crystals with direct gaps over 1.2 eV, it missed the refractive index measured below the gap by 3% on average, while Abbe numbers were about a quarter too high, and absorption near the edge was often only half the measured."}, "notes": ["If p, d or f levels of I form a band edge, spin–orbit coupling mixes them, which can brighten a weak or forbidden transition, though not one that parity forbids, and can shrink the spread between polarisations.", "The onsets share the error of HSE06's gap. In our tests on 150 semiconductors to which it gave 1 to 4 eV, HSE06 missed the measured gap by 0.3 eV on average, and was up to about 1 eV too narrow in ionic ones.", "The remaining notes are on the crystal's structure and ground state.", "The gap in r²SCAN+rVV10 is typically 20 to 30% too narrow, by our tests."], "structure": {"cell": {"a": 9.306, "c": 23.74}, "sites": [["K", "6c", 0, 0, 0.2566], ["K", "18h", 0.1353, 0.8647, 0.0628], ["O", "3a", 0, 0, 0], ["I", "9d", 0.5, 0, 0.5], ["Br", "9e", 0.5, 0, 0]], "relaxed_in": "r²SCAN+rVV10", "starting_structure": "a calculated one from the Alexandria database"}, "values": {"refractive_index_at_long_wavelengths": 1.6, "electronic_permittivity": 2.57, "refractive_index_at_589_nm": 1.63, "refractive_index_at_589_nm_by_polarisation": {"across c": 1.63, "along c": 1.64}, "birefringence_at_long_wavelengths": 0.007, "birefringence_at_589_nm": 0.008, "abbe_number": 28, "onset_of_direct_absorption_at_1_per_μm_eV": 4.16, "onset_above_band_gap_eV": 0.95, "onset_of_direct_absorption_at_10_per_μm_eV": 6.09, "direct_absorption_at_589_nm_per_μm": 0, "efficiency_of_an_ideal_solar_cell_0.5_μm_thick_by_direct_absorption_percent": 1.3}, "ground_state": {"method": "r²SCAN+rVV10", "program": "dft", "energy_above_hull_meV_per_atom": 40, "magnetic_order": "none"}, "notes_on_the_results": {"notes": ["Every transition is moved up by 0.87 eV, which makes the least direct gap 3.22 eV, as in HSE06. That is also its band gap.", "The transition across r²SCAN+rVV10's least direct gap, at Γ, is weak: its Kane energy 2|p|²/m is 0.25 eV, as a mean over polarisations. That is summed over the 3 transitions within about 0.03 eV of the lowest. The first transition at that point whose mean Kane energy is 1 eV or more lies 1.79 eV higher.", "Direct absorption that is under 1 per μm, but can still matter in a thick piece, begins at the least direct gap of 3.22 eV.", "Some polarisation reaches 1 per μm at 4.11 eV, and at 4.21 eV all of them do, a spread of 0.09 eV. By axis, it is first reached at 4.11 eV across c and 4.21 eV along c.", "Up to 10 eV, the mean ε₂, smoothed by 0.1 eV, has peaks of 3.7 at 7.9 eV and 3.8 at 9.5 eV."]}, "run_times": {"this_property": ["HSE06 single point with band energies (15 atoms, 16 k-points, bands at 2 k-points): 38 s on 16 vCPUs (Intel Xeon).", "r²SCAN+rVV10 single point with independent-particle optics (15 atoms, 3×3×3 k-mesh, 174 bands, k·p interpolation between the k-points): 81 s on 4 vCPUs (Intel Xeon).", "r²SCAN+rVV10 single point with independent-particle optics (15 atoms, 3×3×3 k-mesh, 1 k-point for the optics, 33 empty bands): 48 s on 4 vCPUs (Intel Xeon).", "Together these used 19 vCPU-minutes."]}}